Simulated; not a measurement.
{"formula": "W2Ni8Pt", "space_group": "C2/m", "property": "orbital make-up of the electronic states", "method": {"name": "r²SCAN, with Löwdin's projections of the states", "program": "our DFT code", "known_error": "In our tests on 61 crystals, our DFT code and VASP agreed within 0.05 eV on a centre and 1 point on a share nine times in ten, but another choice of orbitals often changes a share by 10 to 60% of itself, and typically moves a centre by 0.1 eV, or by 0.3 for an early metal's d and 0.7 for a metal's p."}, "notes": ["Our DFT code projects the states on free atoms' orbitals, made orthogonal by Löwdin's method, and our own script averages over energy, so counts and shares are approximate.", "A shell's centre is the mean energy of the middle 80% of its filled states, over all its element's atoms, and its marks are the means around their 10% and 90% points. Its count includes its share of the bonds, so a formally empty shell has one too.", "Energies are from the Fermi level, and states are counted down to −12 eV, or −17 for W 5d. A shell may have gaps between its marks, so its centre is a mean and needn't be a level. Weight in a distant band can pull a mark far out, and the centre too.", "Densities of states are of both spins, and are converged to about 5%, except beside narrow peaks and in dips. Those at the Fermi level are averaged over about 0.1 eV, so beside a steep edge they take in its tail.", "The rest of the states lies in shells that aren't named, such as most elements' outer s, or in no orbital, as between the atoms. Most metals' empty p shells aren't projected on, so their neighbours' counts and shares take in part of that weight.", "These states are calculated without spin–orbit coupling, which would split Pt 5d and W 5d."], "caution": "The crystal's structure or ground state is in some doubt; see the notes after the results.", "structure": {"cell": {"a": 13.091, "b": 3.64, "c": 5.609, "beta": 103.79}, "sites": [["W", "4i", 0.3579, 0, 0.8039], ["Ni", "4i", 0.0905, 0, 0.4603], ["Ni", "4i", 0.1839, 0, 0.9081], ["Ni", "4i", 0.2706, 0, 0.3642], ["Ni", "4i", 0.4515, 0, 0.273], ["Pt", "2a", 0, 0, 0]], "relaxed_in": "r²SCAN", "starting_structure": "a calculated one from the Alexandria database"}, "values": {"filled_shells": {"W 5d": {"electrons_per_atom": 5.0, "centre_eV": -3.66, "lower_mark_eV": -6.1, "upper_mark_eV": -1.0}, "Ni 3d": {"electrons_per_atom": 8.8, "centre_eV": -2.08, "lower_mark_eV": -4.1, "upper_mark_eV": -0.6}, "Pt 5d": {"electrons_per_atom": 8.9, "centre_eV": -4.76, "lower_mark_eV": -6.4, "upper_mark_eV": -1.5}}, "states_at_the_fermi_level_per_eV_per_atom": 0.74, "mean_states_per_eV_per_atom_in_ranges_from_the_fermi_level": {"−1.5 to 0 eV": 1.66, "−0.3 to 0 eV": 1.05, "0 to 0.3 eV": 0.6, "0 to 1.5 eV": 0.72}, "shares_at_the_fermi_level_percent": {"Ni 3d": 71, "W 5d": 14, "Pt 5d": 5, "the rest": 11}, "states_at_the_fermi_level_per_eV_per_atom_of_its_element": {"W 5d": 0.56, "Ni 3d": 0.72, "Pt 5d": 0.37}}, "ground_state": {"method": "r²SCAN", "program": "our DFT code", "energy_above_hull_meV_per_atom": 52, "magnetic_order": "antiferromagnetic", "kind_of_order_is_decided_in_this_method": false}, "notes_on_the_results": {"notes": ["Within 1.5 eV of the Fermi level the density of states, per eV and atom and averaged over about 0.1 eV, is highest (2.14) at −1.25 eV. Within 1.5 eV of the Fermi level it is lowest (0.54) at +0.65 eV.", "The remaining notes are on the crystal's structure and ground state.", "The magnetic order is undecided, since the lowest states are too close to rank with confidence. Only some starts reach its moments, and DFT often gives such a metal moments that the real one lacks, so this one's may not be real."]}, "run_times": {"this_property": ["Our DFT code, r²SCAN single point with density of states (22 atoms, 400 k-points, 2,166-point k-mesh for the density of states, spin-polarised): 6.8 min on 16 vCPUs (AMD EPYC)."]}}